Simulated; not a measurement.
{"formula": "Y3Au7Sn3", "space_group": "P6_3/m", "property": "Bader charges", "method": {"name": "r²SCAN, with Bader's analysis of the density", "program": "our DFT code", "known_error": "In our tests on over 100 crystals, our DFT code's and VASP's mean charges of an element differed by 0.01 e in the median, and by about 0.3 e at most, in perchlorates, where our DFT code's match a calculation with all the electrons."}, "notes": ["Sites are numbered by element in the order of the structure's list, and are given only where an element's atoms differ by 0.05 e or more.", "A Bader charge is not an oxidation state: in a salt it's usually smaller, and in an alloy it also counts how the atoms share the space.", "Our own script averages the atoms' charges, and gives any maximum of the density on a bond between two like atoms of a non-metal or metalloid to those atoms.", "Electrons between the atoms, as in an electride, count as an atom's unless the density has a maximum there.", "The values leave out spin–orbit coupling."], "structure": {"cell": {"a": 8.191, "c": 9.514}, "sites": [["Y", "6h", 0.3215, 0.0207, 0.25], ["Au", "2c", "1/3", "2/3", 0.25], ["Au", "12i", 0.015, 0.6669, 0.0976], ["Sn", "2b", 0, 0, 0], ["Sn", "4f", "1/3", "2/3", 0.5409]], "relaxed_in": "r²SCAN", "starting_structure": "a measured one from the Crystallography Open Database"}, "values": {"mean_charges_e": {"Y": 1.82, "Au": -0.87, "Sn": 0.21}, "charges_of_unlike_sites_e": {"Au1": -0.78, "Au2": -0.89, "Sn1": -0.03, "Sn2": 0.33}, "mean_basin_volumes_Å3": {"Y": 15.2, "Au": 23.4, "Sn": 22.4}}, "ground_state": {"method": "r²SCAN", "program": "our DFT code", "energy_above_hull_meV_per_atom": 11, "magnetic_order": "none"}, "run_times": {"this_property": ["Our DFT code, r²SCAN single point with Bader charges (26 atoms, 6×6×6 k-mesh): 36 s on 16 vCPUs (AMD EPYC)."]}}